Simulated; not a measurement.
{"formula": "Nb2NiSe2S4", "space_group": "C2/m", "property": "electric field gradients and quadrupole couplings", "method": {"name": "r²SCAN+rVV10", "program": "our DFT code", "known_error": "In our tests on 74 crystals, 83 quadrupole couplings of various elements lay typically 10% from the measured ones, and within 25% four times in five, though small ones can be far off."}, "notes": ["The gradients are for atoms at rest. Vzz is the tensor's principal value of largest size. A coupling is the size of eQVzz/h, for the isotope's tabulated quadrupole moment Q (Stone, IAEA, INDC(NDS)-0833, 2021). A site's number counts its element's sites in the structure's order.", "The gradient at Ni is less sure than the known error says. In our repeats of gradients over 0.3 × 10²¹ V/m² that passed our other checks, our DFT code's and VASP's sizes differed by over a quarter at 17 of 48 sites of Ni and 12 of 44 of Ir, against 4% of all others."], "caution": "Some of these results are doubtful; see the notes after them.", "structure": {"cell": {"a": 12.154, "b": 3.301, "c": 9.996, "beta": 117.13}, "sites": [["Ni", "2a", 0, 0, 0], ["Nb", "4i", 0.3268, 0, 0.7221], ["Se", "4i", 0.3461, 0, 0.4598], ["S", "4i", 0.0048, 0, 0.2227], ["S", "4i", 0.2021, 0, 0.1134]], "relaxed_in": "r²SCAN+rVV10", "starting_structure": "a calculated one from the Open Quantum Materials Database"}, "values": {"sites": {"Ni": {"Vzz_1e21_V_per_m2": -8.45, "asymmetry": 0.24, "isotope": "61Ni", "quadrupole_coupling_size_MHz": 33.1, "highest_NQR_line_MHz": 16.7}, "Nb": {"Vzz_1e21_V_per_m2": 4.11, "asymmetry": 0.93, "Vzz_axis": "at 82° to its shortest bond (to S)", "isotope": "93Nb", "quadrupole_coupling_size_MHz": 31.8, "highest_NQR_line_MHz": 4.91}, "Se": {"Vzz_1e21_V_per_m2": -4.06, "asymmetry": 0.81}, "S1": {"Vzz_1e21_V_per_m2": -6.71, "asymmetry": 0.81, "isotope": "33S", "quadrupole_coupling_size_MHz": 11.3, "highest_NQR_line_MHz": 6.21}, "S2": {"Vzz_1e21_V_per_m2": 5.14, "asymmetry": 0.17, "isotope": "33S", "quadrupole_coupling_size_MHz": 8.62, "highest_NQR_line_MHz": 4.33}}}, "ground_state": {"method": "r²SCAN+rVV10", "program": "our DFT code", "energy_above_hull_meV_per_atom": 35, "magnetic_order": "none"}, "notes_on_the_results": {"notes": ["By Löwdin's projections, Nb's d orbitals hold 3.96 electrons, and dxy + dx²−y² − (dxz + dyz)/2 − dz² is +0.02, with z along the axis of Vzz. These counts move charge from anions to cations, so they compare only between sites with like neighbours, and to about 0.03 electron. A positive imbalance makes Vzz more positive, but uneven p orbitals, which aren't counted, often outweigh it.", "At Ni, Se, S1 and S2, a coarser mesh of k-points may change the gradient by up to a quarter, or by 0.04 × 10²¹ V/m² where it is small.", "Where the asymmetry is near 1, Vzz's sign and axis say little."]}, "run_times": {"this_property": ["Our DFT code, r²SCAN+rVV10 single point with electric field gradients, 2 runs (9 atoms): 20 s (1,152 k-points) and 35 s (2,541 k-points) on 16 vCPUs (AMD EPYC).", "Our DFT code, r²SCAN+rVV10 single point (9 atoms, 480 k-points): 14 s on 16 vCPUs (AMD EPYC).", "Together these used 18 vCPU-minutes."]}}